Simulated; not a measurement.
{"formula": "SrAuSb", "space_group": "P6_3/mmc", "property": "relaxed structure and formation energy", "method": {"name": "r²SCAN+rVV10", "program": "dft", "known_error": "On compounds with a large volume per atom in our tests, it missed measured formation enthalpies by 0.06 eV per atom and volumes by 1.7% on average. Its competing phases and elements may have used one too. Put on one zero, their energies agreed within 0.13 meV per atom in nine of ten, but about one magnetic run in fifty ended in another state."}, "notes": ["A learned potential took the relaxation's first steps, and DFT finished it. No distortion of lower symmetry was looked for, except any that an order of spins or orbitals brings, so the crystal may be unstable against one.", "The values with spin–orbit coupling rest on a further run, with no atom moved. All the others leave it out.", "The hull is built from a list of measured and predicted phases of these elements, in the same method. Most of those were relaxed by a learned potential and then loosely by DFT, which in a few left the potential's cell as it was.", "In our tests the cohesive energies of 22 transition metals missed by 0.4 eV per atom on average, and a compound carries its elements' errors in proportion.", "The states at the Fermi level are averaged over about 0.1 eV."], "caution": "Some of these results are doubtful; see the notes after them.", "values": {"formation_energy_eV_per_atom": -1.002, "energy_above_hull_meV_per_atom": 0, "cohesive_energy_eV_per_atom": 3.85, "band_gap_eV": 0.0, "states_at_fermi_level_per_eV_per_atom": 0.03, "unenhanced_sommerfeld_coefficient_mJ_per_K2_per_mol_of_atoms": 0.07, "density_g_per_cm3": 8.13, "volume_Å3_per_atom": 27.68, "magnetic_order": "none", "formation_energy_with_spin_orbit_eV_per_atom": -1.005, "band_gap_with_spin_orbit_eV": 0.0, "states_at_fermi_level_with_spin_orbit_per_eV_per_atom": 0.03, "dimensions_of_bonding": 3, "is_polar": false, "nearest_neighbours_Å": {"Au–Sb": 2.71, "Sr–Sb": 3.47}, "neighbours": {"Sr": "6 Sb at 3.47 Å and 6 Au at 3.47 Å", "Au": "3 Sb at 2.71 Å and 6 Sr at 3.47 Å", "Sb": "3 Au at 2.71 Å and 6 Sr at 3.47 Å"}, "lowest_mixture_of_other_formulas": [{"formula": "Sr3Au4Sb2", "space_group": "C2/m", "share_of_atoms": 0.75, "formation_energy_eV_per_atom": -0.886, "structure_is_from": "Alexandria"}, {"formula": "SrSb2", "space_group": "P2_1/m", "share_of_atoms": 0.25, "formation_energy_eV_per_atom": -0.818, "structure_is_from": "the Materials Project"}], "energy_above_that_mixture_meV_per_atom": -133}, "measured": ["Measured: volume 27.40 Å³/atom (diffraction)."], "structure": {"cell": {"a": 4.7, "c": 8.681}, "sites": [["Sr", "2a", 0, 0, 0], ["Au", "2c", "1/3", "2/3", 0.25], ["Sb", "2d", "1/3", "2/3", 0.75]], "relaxed_in": "r²SCAN+rVV10", "before_relaxation": {"source": "a calculated one from the Open Quantum Materials Database", "space_group": "P6_3/mmc", "cell": {"a": 4.745, "c": 8.792}, "sites": [["Sr", "2a", 0, 0, 0], ["Au", "2c", "1/3", "2/3", 0.25], ["Sb", "2d", "1/3", "2/3", 0.75]]}}, "notes_on_the_results": {"notes": ["The formation energy is relative to fcc Sr (ferromagnetic in r²SCAN+rVV10, unlike the real metal; the moments lower it by about 8 meV per atom), fcc Au and rhombohedral Sb.", "Learned potentials relaxed some other structures of this formula and put them higher, and DFT didn't calculate them, so one may still be lower.", "The relaxed crystal is itself among the listed phases.", "No lower state came from starting with parallel spins.", "It has no gap, as the valence and conduction bands overlap, by at least 0.36 eV.", "With spin–orbit coupling it has no gap, as the valence and conduction bands overlap by at least 0.19 eV. Without it there is none, as they overlap by at least 0.36 eV. The two overlaps come from different k-points, so a change in them needn't all be the coupling's."]}, "run_times": {"relaxation_and_ground_state": ["The learned potential PET-MAD, first guess at the structure, which DFT may not use (6 atoms): 10 s on 4 vCPUs (Intel Xeon).", "r²SCAN+rVV10 single point, 5 runs (6 atoms): from 5 s (75 k-points, spin-polarised) to 14 s (726 k-points) on 4 vCPUs (AMD EPYC), summing to 46 s.", "r²SCAN+rVV10 relaxation, 2 runs (6 atoms): 12 s (144 k-points, 5 steps) and 15 s (320 k-points, 4 steps) on 4 vCPUs (AMD EPYC).", "r²SCAN+rVV10 single point with band energies, 2 runs (6 atoms, 405 k-points): 10 s (bands at 373 k-points) and 13 s (bands at 128 k-points) on 16 vCPUs (AMD EPYC).", "r²SCAN+rVV10 single point with band energies, 2 runs (6 atoms, 405 k-points): 10 s (bands at 19 k-points) and 12 s (bands at 21 k-points) on 4 vCPUs (AMD EPYC).", "r²SCAN+rVV10 single point with density of states (6 atoms, 144 k-points, 1,152-point k-mesh for the density of states): 15 s on 4 vCPUs (AMD EPYC).", "r²SCAN+rVV10+SOC single point with density of states (6 atoms, 144 k-points, 1,152-point k-mesh for the density of states): 11 s on 16 vCPUs (AMD EPYC).", "r²SCAN+rVV10+SOC single point with band energies (6 atoms, 144 k-points, bands at 10 k-points): 9 s on 16 vCPUs (AMD EPYC).", "Together these used 19 vCPU-minutes."]}}